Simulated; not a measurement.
{"formula": "Ni2O3", "space_group": "Ia-3", "property": "magnetic moments under pressure", "method": {"name": "r²SCAN+U (U = 2.4 eV on Ni), from cells of slightly less and more volume with the shape and atoms relaxed, at 0 K", "program": "dft", "known_error": "In our tests of r²SCAN on three strongly magnetic metals, the net moment's fall with pressure was within 12% of the measured one in two of them, but three times too small in YFe₂, and in 29 crystals whose d ln m/d ln V was 1 or more, another meta-GGA found no magnetic order in half, and typically differed by a factor of two in the rest."}, "notes": ["The remaining notes are on the crystal's structure and ground state.", "r²SCAN+U can choose the wrong magnetic order, or give one to a crystal that really has none."], "caution": "The crystal's structure or ground state is in some doubt; see the notes after the results.", "values": {"log_moment_slope_with_log_volume": 1.56, "hydrostatic_bulk_modulus_GPa": 187}, "structure": {"cell": {"a": 9.108}, "sites": [["Ni", "8a", 0, 0, 0], ["Ni", "24d", 0.2865, 0, 0.25], ["O", "48e", 0.0886, 0.1341, 0.6414]], "relaxed_in": "r²SCAN+U (U = 2.4 eV on Ni)", "starting_structure": "a guess, made by putting other elements into another crystal's structure, and relaxing or resizing it with learned potentials"}, "ground_state": {"method": "r²SCAN+U", "program": "dft", "energy_above_hull_meV_per_atom": 81, "magnetic_order": "ferromagnetic"}, "notes_on_the_results": {"notes": ["With 2% less and more volume (steps of 0.02 in ln V), and the shape and atoms relaxed, in the same magnetic order, the pressure changes by +3.93 and −3.56 GPa, which is a bulk modulus of 187 GPa.", "The integral of the spin density's size, which is 0.59 μB per atom, changes by −3.07% when squeezed and by +3.18% when stretched, so d ln m/d ln V is 1.56. The net moment doesn't change.", "The remaining notes are on the crystal's structure and ground state.", "Another structure of this formula, one built by analogy with a form of Fe₂O₃, in space group R-3c, lies 25 meV per atom below the crystal.", "The Ni ions lie on a symmetry axis and, by a rough count from the net moment, may have their d level partly filled, and no run started from a Jahn–Teller distortion that alternates from ion to ion. So r²SCAN+U could have missed a gap that needs such a distortion, or an order of the orbitals or charges.", "The crystal comes out as a metal with its U, which suits insulators: a U favours moments, and an order of charges or orbitals that would open a gap can be missed."]}, "run_times": {"this_property": ["r²SCAN+U relaxation in a fixed cell, 3 runs (40 atoms, 256 k-points, spin-polarised): from 82 s (3 steps) to 96 s (4 steps) on 16 vCPUs (Intel Xeon), summing to 4.5 min."]}}